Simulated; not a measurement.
{"formula": "IrCuZn", "space_group": "P3m1", "property": "electric field gradients and quadrupole couplings", "method": {"name": "r²SCAN", "program": "dft", "known_error": "These runs use's own PAW data, which differ from the ground state's."}, "notes": ["The gradients are for atoms at rest. Vzz is the tensor's principal value of largest size. A coupling is the size of eQVzz/h, for the isotope's tabulated quadrupole moment Q (Stone, IAEA, INDC(NDS)-0833, 2021).", "Spin–orbit coupling is left out, which can move the gradients at and beside Ir. In our tests it moved some heavy elements' by next to nothing, and Bi's in Bi₂Se₃ by over half."], "caution": "Some of these results are doubtful; see the notes after them.", "values": {"sites": {"Ir": {"Vzz_1e21_V_per_m2": 8.57, "asymmetry": 0.0, "Vzz_axis": "along c", "isotope": "191Ir", "quadrupole_coupling_size_MHz": 169, "highest_NQR_line_MHz": 84.6}, "Cu": {"Vzz_1e21_V_per_m2": -1.02, "asymmetry": 0.0, "isotope": "63Cu", "quadrupole_coupling_size_MHz": 5.45, "highest_NQR_line_MHz": 2.72}, "Zn": {"Vzz_1e21_V_per_m2": -6.36, "asymmetry": 0.0, "isotope": "67Zn", "quadrupole_coupling_size_MHz": 18.8, "highest_NQR_line_MHz": 5.63}}}, "structure": {"cell": {"a": 2.704, "c": 6.258}, "sites": [["Ir", "1a", 0, 0, 0], ["Cu", "1b", "1/3", "2/3", 0.3408], ["Zn", "1c", "2/3", "1/3", 0.662]], "relaxed_in": "r²SCAN", "starting_structure": "a calculated one from the Alexandria database"}, "ground_state": {"method": "r²SCAN", "program": "dft", "energy_above_hull_meV_per_atom": 104, "magnetic_order": "none"}, "notes_on_the_results": {"notes": ["At Ir, a coarser mesh of k-points changes the gradient by 17%.", "By Löwdin's projections in the DFT code, Ir's d orbitals hold 8.17 electrons, and dxy + dx²−y² − (dxz + dyz)/2 − dz² is −0.44, with z along the axis of Vzz. These counts move charge from anions to cations, so they compare only between sites with like neighbours, and to about 0.03 electron. A positive imbalance makes Vzz more positive, but uneven p orbitals, which aren't counted, often outweigh it.", "The gradient at Ir is less sure than the known error says.", "At Cu and Zn, a coarser mesh of k-points may change the gradient by up to a quarter, or by 0.04 × 10²¹ V/m² where it is small."]}, "run_times": {"this_property": ["r²SCAN single point with electric field gradients (3 atoms, 30,258 k-points): 3.4 min on 4 vCPUs (Intel Xeon).", "r²SCAN single point with electric field gradients on a coarser k-mesh as a check (3 atoms, 11,700 k-points): 24 s on 4 vCPUs (Intel Xeon).", "r²SCAN single point (3 atoms, 6,336 k-points): 68 s on 4 vCPUs (Intel Xeon).", "Together these used 20 vCPU-minutes."]}}